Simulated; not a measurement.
{"formula": "Rh3Ga2Al2", "space_group": "R-3m", "property": "orbital make-up of the electronic states", "method": {"name": "r²SCAN, with Löwdin's projections of the states", "program": "our DFT code", "known_error": "In our tests on 61 crystals, our DFT code and VASP agreed within 0.05 eV on a centre and 1 point on a share nine times in ten, but another choice of orbitals often changes a share by 10 to 60% of itself, and typically moves a centre by 0.1 eV, or by 0.3 for an early metal's d and 0.7 for a metal's p."}, "notes": ["Our DFT code projects the states on free atoms' orbitals, made orthogonal by Löwdin's method, and our own script averages over energy, so counts and shares are approximate.", "A shell's centre is the mean energy of the middle 80% of its filled states, over all its element's atoms, and its marks are the means around their 10% and 90% points. Its count includes its share of the bonds, so a formally empty shell has one too.", "Energies are from the Fermi level, and states are counted down to −12 eV, or −17 for Ga 4s, Ga 4p and Al 3p. A shell may have gaps between its marks, so its centre is a mean and needn't be a level. Weight in a distant band can pull a mark far out, and the centre too.", "Densities of states are of both spins, and are converged to about 5%, except beside narrow peaks and in dips. Those at the Fermi level are averaged over about 0.1 eV, so beside a steep edge they take in its tail.", "The rest of the states lies in shells that aren't named, such as most elements' outer s, or in no orbital, as between the atoms. Most metals' empty p shells aren't projected on, so their neighbours' counts and shares take in part of that weight."], "values": {"filled_shells": {"Rh 4d": {"electrons_per_atom": 8.5, "centre_eV": -2.84, "lower_mark_eV": -5.3, "upper_mark_eV": -1.1}, "Ga 4s": {"electrons_per_atom": 1.0, "centre_eV": -7.11, "lower_mark_eV": -9.4, "upper_mark_eV": -3.8}, "Ga 4p": {"electrons_per_atom": 2.0, "centre_eV": -3.66, "lower_mark_eV": -7.6, "upper_mark_eV": -0.6}, "Al 3p": {"electrons_per_atom": 1.9, "centre_eV": -4.17, "lower_mark_eV": -7.9, "upper_mark_eV": -1.0}}, "states_at_the_fermi_level_per_eV_per_atom": 0.49, "mean_states_per_eV_per_atom_in_ranges_from_the_fermi_level": {"−1.5 to 0 eV": 0.56, "−0.3 to 0 eV": 0.49, "0 to 0.3 eV": 0.37, "0 to 1.5 eV": 0.24}, "shares_at_the_fermi_level_percent": {"Rh 4d": 51, "Ga 4p": 21, "Al 3p": 15, "Ga 4s": 2, "the rest": 10}, "states_at_the_fermi_level_per_eV_per_atom_of_its_element": {"Rh 4d": 0.59, "Ga 4s": 0.034, "Ga 4p": 0.37, "Al 3p": 0.26}}, "structure": {"cell": {"a": 4.183, "c": 20.348}, "sites": [["Rh", "3a", 0, 0, 0], ["Rh", "6c", 0, 0, 0.2525], ["Ga", "6c", 0, 0, 0.1288], ["Al", "6c", 0, 0, 0.3794]], "relaxed_in": "r²SCAN", "starting_structure": "a calculated one from the Alexandria database"}, "ground_state": {"method": "r²SCAN", "program": "our DFT code", "energy_above_hull_meV_per_atom": 87, "magnetic_order": "none"}, "notes_on_the_results": {"notes": ["Within 1.5 eV of the Fermi level the density of states, per eV and atom and averaged over about 0.1 eV, is highest (1.17) at the lower end of that range. Within 1.5 eV of the Fermi level it is lowest (0.15) at +1.20 eV."]}, "run_times": {"this_property": ["Our DFT code, r²SCAN single point with density of states (7 atoms, 10×10×10 k-mesh, 18×18×18 k-mesh for the density of states): 11 s on 16 vCPUs (AMD EPYC)."]}}